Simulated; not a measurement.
{"formula": "BaInGe2Se6", "space_group": "C2/c", "property": "Bader charges", "method": {"name": "r²SCAN+rVV10, with Bader's analysis of the density", "program": "our DFT code", "known_error": "In our tests on over 100 crystals, our DFT code's and VASP's mean charges of an element differed by 0.01 e in the median, and by about 0.3 e at most, in perchlorates, where our DFT code's match a calculation with all the electrons."}, "notes": ["A Bader charge is not an oxidation state: in a salt it's usually smaller, and in an alloy it also counts how the atoms share the space.", "Our own script averages the atoms' charges, and gives any maximum of the density on a bond between two like atoms of a non-metal or metalloid to those atoms.", "Electrons between the atoms, as in an electride, count as an atom's unless the density has a maximum there."], "caution": "The crystal's structure or ground state is in some doubt; see the notes after the results.", "values": {"mean_charges_e": {"Ba": 1.49, "In": 1.18, "Ge": 0.92, "Se": -0.75}, "mean_basin_volumes_Å3": {"Ba": 27.4, "In": 19.3, "Ge": 17.0, "Se": 33.4}}, "structure": {"cell": {"a": 13.038, "b": 12.018, "c": 7.588, "beta": 108.85}, "sites": [["Ba", "4e", 0, 0.1863, 0.25], ["In", "4e", 0, 0.6092, 0.25], ["Ge", "8f", 0.2053, 0.095, 0.7616], ["Se", "8f", 0.1029, 0.4187, 0.1357], ["Se", "8f", 0.1281, 0.0303, -0.0044], ["Se", "8f", 0.1602, 0.2823, 0.6626]], "relaxed_in": "r²SCAN+rVV10", "starting_structure": "a calculated one from the Alexandria database"}, "ground_state": {"method": "r²SCAN+rVV10", "program": "our DFT code", "energy_above_hull_meV_per_atom": 105, "magnetic_order": "none"}, "notes_on_the_results": {"notes": ["The remaining notes are on the crystal's structure and ground state.", "The crystal's relaxation moved far from the starting structure."]}, "run_times": {"this_property": ["Our DFT code, r²SCAN+rVV10 single point with Bader charges (20 atoms, 168 k-points): 51 s on 16 vCPUs (Intel Xeon)."]}}